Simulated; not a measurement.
{"formula": "CuZnF6", "space_group": "P-31c", "property": "plasma frequency and Fermi velocity", "method": {"name": "r²SCAN", "program": "The DFT code and BoltzTraP2 26.3.1", "known_error": "In our tests on 28 metals, its plasma frequencies missed the measured ones by 13% in the median and were mostly too high, most of all in the magnets Fe and FeSn, at 1.7 and 2.6 times the measured."}, "notes": ["BoltzTraP2 interpolated the bands from 168 irreducible k-points. The sums over the Fermi surface are at 300 K, without spin–orbit coupling. The plasma frequency is Drude's, unscreened. All electrons are taken to have one mean free path λ, which isn't calculated. Correlations that make electrons heavier are left out.", "These are the figures of the magnetic order that is given, and can change much with that order.", "The remaining notes are on the crystal's structure and ground state.", "Without a U, r²SCAN can turn an insulating oxide or halide with moments into a metal.", "r²SCAN can give a metal moments that are too large, or that the real one lacks, and can choose the wrong order."], "caution": "Some of these results are doubtful; see the notes after them.", "values": {"plasma_frequency_eV": 1.41, "rms_fermi_velocity_1e5_m_per_s": 1.82, "resistivity_times_mean_free_path_1e-16_ohm_m2": 47.9, "lowest_plasma_frequency_eV": 1.16, "highest_plasma_frequency_eV": 1.8, "resistivity_times_mean_free_path_along_best_axis_1e-16_ohm_m2": 31.4, "resistivity_times_mean_free_path_along_worst_axis_1e-16_ohm_m2": 64.8, "spin_polarisation_of_current_percent": 100}, "structure": {"cell": {"a": 4.795, "c": 8.943}, "sites": [["Cu", "2b", 0, 0, 0], ["Zn", "2c", "1/3", "2/3", 0.25], ["F", "12i", 0.0215, 0.3232, 0.1195]], "relaxed_in": "r²SCAN", "starting_structure": "a calculated one from the Alexandria database"}, "ground_state": {"method": "r²SCAN", "program": "dft", "energy_above_hull_meV_per_atom": 45, "magnetic_order": "ferromagnetic"}, "notes_on_the_results": {"notes": ["The plasma frequency is 1.16 eV in the ab plane and 1.80 along c, with a root mean square of 1.41.", "The resistivity times λ is 64.8 × 10⁻¹⁶ Ω m² in the ab plane and 31.4 along c, with a harmonic mean of 47.9.", "The mean plasma frequency is 1.41 eV for the majority spin and 0.00 eV for the minority spin, which add in squares. In these sums the two spins have 0.26 and 0.00 states per eV and atom. With one relaxation time, the current's spin polarisation is 100%, in favour of the majority spin.", "In this method it has few carriers, whose number rests on a slight overlap of the bands, so these figures are only rough.", "The remaining notes are on the crystal's structure and ground state.", "Another structure of this formula, one from Alexandria in space group R-3, lies 11 meV per atom below the crystal.", "The Cu ions lie on a symmetry axis and, by a rough count from the net moment, may have their d level partly filled. Uniform strains that split it led to no clearly lower state, but no run started from a Jahn–Teller distortion that alternates from ion to ion. So r²SCAN could have missed a gap that needs such a distortion, or an order of the orbitals or charges."]}, "run_times": {"this_property": ["r²SCAN single point with band energies, 3 runs (16 atoms, 768 k-points, spin-polarised): from 24 s (bands at 72 k-points) to 43 s (bands at 320 k-points) on 16 vCPUs (AMD EPYC), summing to 1.7 min.", "BoltzTraP2, band interpolation and Boltzmann transport, 2 runs (16 atoms, 5 bands): 3 s (72 irreducible k-points) and 3 s (168 irreducible k-points) on 4 vCPUs (AMD EPYC).", "Together these used 27 vCPU-minutes."]}}